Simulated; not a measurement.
{"formula": "Tl2HgZn2I6", "space_group": "P-1", "property": "relaxed structure and formation energy", "method": {"name": "r²SCAN+rVV10", "program": "our DFT code"}, "notes": ["A learned potential took the relaxation's first steps, and DFT finished it. No distortion of lower symmetry was looked for, except any that an order of spins or orbitals brings, so the crystal may be unstable against one.", "The values with spin–orbit coupling rest on a further run, with no atom moved. All the others leave it out. In our tests on six compounds, our DFT code and VASP differed by 0.01 eV per atom on average in the coupling's effect on the formation energy.", "The hull is built from a list of measured and predicted phases of these elements, in the same method. Most of those were relaxed by a learned potential and then loosely by DFT, which in a few left the potential's cell as it was.", "Without spin–orbit coupling, which lowers free atoms of Tl, Pb, Bi and Po, the cohesive energy is too high.", "A label such as I1 counts that element's sites, in the structure's order.", "Our list of phases has no other structure of this formula, so none was compared.", "Without spin–orbit coupling, the gap in r²SCAN+rVV10 of a halide of Tl or Pb is typically about 10% too narrow.", "With spin–orbit coupling a gap in r²SCAN+rVV10 is usually too narrow, so it needn't be nearer the real one than the gap without."], "values": {"formation_energy_eV_per_atom": -0.597, "energy_above_hull_meV_per_atom": 39, "cohesive_energy_eV_per_atom": 2.19, "band_gap_eV": 2.72, "gap_is_direct": false, "least_direct_gap_eV": 2.82, "density_g_per_cm3": 6.06, "volume_Å3_per_atom": 37.41, "magnetic_order": "none", "formation_energy_with_spin_orbit_eV_per_atom": -0.55, "band_gap_with_spin_orbit_eV": 2.36, "least_direct_gap_with_spin_orbit_eV": 2.46, "dimensions_of_bonding": 3, "is_polar": false, "nearest_neighbours_Å": {"Zn–I": 2.55, "Tl–Hg": 3.19}, "neighbours": {"Tl": "1 Hg at 3.19 Å and 6 I at 3.52 to 3.63 Å [1 more I at 4.16 Å]", "Hg": "2 Tl at 3.19 Å (180° apart)", "Zn": "4 I at 2.55 to 2.71 Å [ZnI₄ tetrahedron, angles 98 to 118°]", "I1": "2 Zn at 2.68 and 2.71 Å (82° apart) and 1 Tl at 3.58 Å", "I2": "1 Zn at 2.55 Å and 2 Tl at 3.52 and 3.61 Å", "I3": "1 Zn at 2.56 Å and 3 Tl (1 at 3.52, 1 at 3.59 and 1 at 3.63 Å)"}, "shortest_distances_of_other_pairs_Å": {"Zn–Zn": 3.53, "Hg–Zn": 3.8}, "lowest_mixture_of_other_formulas": [{"formula": "Tl4ZnI6", "space_group": "Ama2", "share_of_atoms": 0.5, "formation_energy_eV_per_atom": -0.722, "structure_is_by_analogy": true}, {"formula": "ZnI2", "space_group": "I4_1/acd", "share_of_atoms": 0.409, "formation_energy_eV_per_atom": -0.673, "structure_is_from": "the Materials Project"}, {"formula": "Hg", "share_of_atoms": 0.091}], "energy_above_that_mixture_meV_per_atom": 39}, "structure": {"cell": {"a": 6.991, "b": 7.354, "c": 9.02, "alpha": 106.84, "beta": 92.32, "gamma": 110.18}, "sites": [["Tl", "2i", 0.1512, 0.8308, 0.2519], ["Hg", "1a", 0, 0, 0], ["Zn", "2i", 0.1816, 0.6893, 0.661], ["I", "2i", 0.231, 0.4472, 0.3876], ["I", "2i", 0.3128, 0.6219, 0.9001], ["I", "2i", 0.3069, 0.0599, 0.6603]], "relaxed_in": "r²SCAN+rVV10", "before_relaxation": {"source": "a calculated one from the Alexandria database", "space_group": "P-1", "cell": {"a": 7.291, "b": 7.912, "c": 9.221, "alpha": 106.79, "beta": 92.51, "gamma": 110.49}, "sites": [["Tl", "2i", 0.1644, 0.8166, 0.2466], ["Hg", "1a", 0, 0, 0], ["Zn", "2i", 0.1709, 0.6828, 0.6611], ["I", "2i", 0.2319, 0.4681, 0.3908], ["I", "2i", 0.29, 0.5982, 0.8891], ["I", "2i", 0.2926, 0.0327, 0.6625]]}}, "notes_on_the_results": {"notes": ["Through its 6 I, Tl shares edges with 3 Tl and 2 Zn, and corners with 2 Tl (Tl–I–Tl 151°) and 3 Zn. Through its 4 I, Zn shares edges with 2 Tl and 1 Zn, and corners with 3 Tl. That count leaves out Hg.", "The formation energy is relative to hcp Tl, solid Hg, hcp Zn and solid I₂.", "No moments survive from a start with parallel spins.", "The band gap is indirect, from the zone-boundary point k = (0.5, 0, 0) to the zone-boundary point k = (0.5, −0.5, 0). The least direct gap lies at the zone-boundary point k = (0.5, −0.5, 0). Here k is in the reciprocal axes of the conventional cell."], "on_the_method": {"known_error": "On compounds with a large volume per atom in our tests, it missed measured formation enthalpies by 0.06 eV per atom and volumes by 1.7% on average. Its competing phases and elements may have used any of our builds. Put on one zero, their energies agreed within 0.13 meV per atom in nine of ten, but about one magnetic run in fifty ended in another state."}}, "run_times": {"relaxation_and_ground_state": ["The learned potential PET-MAD, first guess at the structure, which DFT may not use (11 atoms): 13 s on 4 vCPUs (AMD EPYC).", "Our DFT code, r²SCAN+rVV10 single point (11 atoms, 24 k-points, spin-polarised): 11 s on 16 vCPUs (Intel Xeon).", "Our DFT code, r²SCAN+rVV10 single point (11 atoms, 18 k-points): 8 s on 4 vCPUs (AMD EPYC).", "Our DFT code, r²SCAN+rVV10 relaxation, 2 runs (11 atoms): 17 s (100 k-points, 2 steps) and 33 s (24 k-points, 9 steps) on 16 vCPUs (Intel Xeon).", "Our DFT code, r²SCAN+rVV10 single point with band energies, 2 runs (11 atoms, 24 k-points): 15 s (bands at 106 k-points) and 15 s (bands at 45 k-points) on 16 vCPUs (Intel Xeon).", "Our DFT code, r²SCAN+rVV10 single point with band energies (11 atoms, 24 k-points, bands at 15 k-points): 15 s on 4 vCPUs (AMD EPYC).", "Our DFT code, r²SCAN+rVV10+SOC single point with band energies, 2 runs (11 atoms, 18 k-points): 12 s (with a search for the band edges over many further k-points) and 26 s (bands at 13 k-points) on 16 vCPUs.", "Together these used 37 vCPU-minutes."]}}